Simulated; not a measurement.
{"property": "XPS core-level shifts at a defect", "host": "bulk 2H-MoS₂", "formula": "MoS2", "space_group": "P6_3/mmc", "defect": "N on a site of S next to a vacancy of S", "symbol": "N_S–v_S(+1)", "charge": 1, "series": ["Core-level shifts of N in bulk 2H-MoS₂", "Core-level shifts of the host's atoms around a guest on a site of S next to a vacancy of S in bulk 2H-MoS₂"], "method": "Every value is calculated by DFT, and not measured, in the plane-wave PAW program VASP 6.6.1. The cell has 120 sites, on the measured lattice (Physical Review B 65, 0921051, 2002), with one mean-value k-point, a cutoff of 410 eV and the PAW files Mo_sv, N and S_GW. The start is the lowest state of this charge in an earlier search of many sites, shapes and spins, in r²SCAN and HSE06. Its relaxation is in the meta-GGA r²SCAN, as a closed shell. That state's bonds, charges and core levels are used to choose at most three atoms, within 5.5 Å of the defect. On that structure, r²SCAN, the screened hybrid HSE06 and the GGA PBEsol give each one's binding energy as the difference of two total energies (ΔSCF), without and with a whole core hole. Its electron leaves the cell, the valence electrons relax, and the atoms and the other core electrons are held. The hole has no spin, and there is no spin–orbit coupling. Such an energy holds a constant of the PAW file, so only its shift is given, from a reference in the same supercell. Our own code aligns each cell with the perfect one by its far atoms' core levels, and takes out the potential of a charged defect's images, as Kumagai and Oba's point charges (Phys. Rev. B 89, 195205) in the crystal's calculated static permittivity. Bader charges are from critic2, with the smooth valence density summed in the whole density's basins, so they can differ from all-electron ones. The warm-ups start from neutral atoms' density, which in a charged cell draws a harmless warning from VASP's mixer (BRMIX).", "definitions": "A positive shift is to a higher binding energy. It's that between two peaks of one sample, with one Fermi level, in the limit of few defects. A defect that moves the Fermi level also moves all the peaks together, which isn't counted. A charged defect's own potential is counted, with no screening by free carriers or by a nearby defect of the other sign. The initial-state part is from the Kohn–Sham core level in the ground state, and the screening part is the rest, which is negative where the electrons screen the hole better than at the reference. The final state is the one that an SCF with a closed shell reached, and there are no satellites, widths or intensities. Few atoms lie beside a dilute defect, so a shift doesn't show that its peak could be seen. A small v is a vacancy.", "lab_check": "This method missed its lab check, whose mark was a mean miss of 25%. On 36 shifts of a host's atom with one or two known bonds changed, r²SCAN's mean miss was 0.63 eV, or 56% of the measured shifts' mean size (59% in HSE06 and 52% in PBEsol). Of the 34 that were measured at 0.3 eV or more, it gave 33 the right sign and 1 almost no shift, but it gave the smaller shift of Si–H in silicon the wrong sign. All are lines of O, C, Si, Ge or As, so no metal's line was checked, and none was measured at a lone defect in a bulk crystal. They are of the same bond at a surface, at an interface or in a film, where its strain, screening and charge differ. Our shift was too large in 13 of the 14 where our defect was charged (mostly O–H), and too small in 15 of the 22 where it was neutral. On 6 shifts between two forms of a guest, mostly in heavily doped or implanted samples, r²SCAN's mean miss was 2.55 eV (89%), with every sign right. Most of that miss is from two shifts in SiO₂ between forms of opposite charge, which it made about 2.5 times too large.", "known_error": "In our tests in r²SCAN, a cell about twice as large moved 35 shifts at 16 charged defects by a mean 0.02 eV (1.5% of their mean size) and at most 0.08, and 12 shifts at 6 neutral ones by a mean 0.04 eV (6%) and at most 0.15, at a deep defect in silicon. A cutoff of 600 eV with harder PAW files for the light elements moved 20 shifts by a mean 0.01 eV (0.7%). Like atoms' core levels in the perfect cells differ by up to 0.04 eV, and mostly by under 0.01, so a shift of under 0.1 eV means little. Searching 61 defects again, with three times the random moves, found a lower state at 7 of their 183 stable charges (4%).", "notes": ["In our test on one pair of gas molecules, the frozen core of this PAW file for Mo made the Mo 3d shift 7% larger than all-electron ΔSCF's in PySCF.", "In our tests on a few gas molecules, the frozen core of this PAW file for S made S 2p shifts about 6% larger than all-electron ΔSCF's in PySCF."], "lines": [{"line": "N 1s", "atom": "N1", "which": "the defect's own N", "neighbours_in_r²SCAN": "3 Mo at 1.93 Å", "Bader_charge_in_r²SCAN_e": -1.27, "against": "the line of N_S(-1) in the same crystal", "shift_eV": {"r²SCAN": 2.21, "HSE06": 2.34, "PBEsol": 2.05}, "agreement_between_methods": "The three methods agree on the sign. They span 0.29 eV, or 13% of their mean size.", "parts_in_r²SCAN_eV": {"initial_state": 2.03, "screening": 0.18}, "alignment_and_images_included_in_r²SCAN_eV": 0.44, "reference_sites_in_r²SCAN": [{"neighbours": "3 Mo at 2.02 Å", "Bader_charge_e": -1.12}]}, {"line": "Mo 3d", "atom": "Mo2", "which": "the Mo whose bonds the defect changes most, or one of several such, which is on or near a site of its own, 1.9 Å from the nearest part of the defect", "neighbours_in_r²SCAN": "1 N at 1.93 Å and 4 S at 2.37 Å", "Bader_charge_in_r²SCAN_e": 1.39, "against": "the line of Mo in the perfect crystal", "no_value": {"r²SCAN": "With the core hole, the far atoms feel about half of the usual charge or less, by a rough test of ours. So unless a filled defect level is only polarised, the valence band may have given the defect much of an electron, leaving a hole spread over the cell, whose energy this cell can't give."}}, {"line": "S 2p", "atom": "S14", "which": "of the S at and around the defect, the one with the largest initial-state shift, which is on or near a site of its own, 3.3 Å from the nearest part of the defect", "neighbours_in_r²SCAN": "3 Mo at 2.37 to 2.42 Å", "Bader_charge_in_r²SCAN_e": -0.6, "against": "the line of S in the perfect crystal", "note": "With the hole the lowest empty level lies only 0.19 eV in r²SCAN and 0.13 eV in PBEsol above the highest filled one, at this k-point. So some charge may have fallen towards that hole, or another final state may lie close by, and this shift is less sure.", "shift_eV": {"r²SCAN": 0.47, "HSE06": 0.51, "PBEsol": 0.44}, "agreement_between_methods": "The three methods agree on the sign. They span 0.07 eV, or 15% of their mean size.", "parts_in_r²SCAN_eV": {"initial_state": 0.51, "screening": -0.04}, "alignment_and_images_included_in_r²SCAN_eV": 0.1, "reference_sites_in_r²SCAN": [{"neighbours": "3 Mo at 2.40 Å", "Bader_charge_e": -0.63}]}], "structure_in_r²SCAN": {"shape": "One N lies between the sites, with 3 Mo at 1.93 Å. A 3-fold site of S is empty, 2.11 Å from the N.", "largest_force_eV_per_Å": 0.01, "triplet_above_the_closed_shell_at_this_structure_and_k_point_eV": 0.47, "nearest_and_most_shifted_atoms": {"columns": "atom, x, y and z (Å from the defect's middle), Bader charge (e), and initial-state shift (eV; Mo 3d, N 1s and S 2p) from its own site in the perfect crystal, or for one of the defect's own atoms from its reference", "rows": ["N1 0.000 0.001 -1.055 -1.27 +2.03", "Mo2 1.597 0.922 -0.481 +1.39 +0.63", "Mo3 -0.002 -1.842 -0.480 +1.39 +0.63", "Mo4 -1.596 0.922 -0.477 +1.38 +0.63", "S5 1.580 2.716 1.068 -0.64 +0.47", "S6 1.563 -2.728 1.065 -0.64 +0.47", "S7 3.145 0.011 1.066 -0.64 +0.47", "S8 -3.146 0.010 1.067 -0.63 +0.47", "S9 -1.566 -2.730 1.064 -0.64 +0.47", "S10 -1.583 2.719 1.069 -0.64 +0.47", "S11 -1.591 2.696 -2.055 -0.60 +0.50", "S12 1.591 2.697 -2.056 -0.60 +0.50", "S13 1.539 -2.725 -2.057 -0.60 +0.50", "S14 -3.132 0.032 -2.055 -0.60 +0.51", "S15 -1.541 -2.728 -2.056 -0.60 +0.50", "S16 3.134 0.032 -2.056 -0.60 +0.51"]}, "references": {"N_S(-1)": "One N lies 0.54 Å from a 3-fold site of S, with 3 Mo at 2.02 Å."}, "primitive_cell_Å": ["3.1690 0.0000 0.0000", "-1.5845 2.7444 0.0000", "0.0000 0.0000 12.3240"], "supercell_matrix": [[4, 0, 0], [0, -1, -1], [3, 5, 0]], "nearest_image_Å": 12.7}, "run_times": ["r²SCAN relaxation in VASP, with core levels and a triplet's single point, 2 runs (119 to 120 atoms): 518 to 1,272 s each on 16 vCPUs (AMD EPYC, Intel Xeon).", "r²SCAN relaxation of the perfect cell in VASP, with core levels (120 atoms): 295 s on 16 vCPUs (AMD EPYC).", "r²SCAN single point in VASP, and its Bader charges in critic2, 3 runs (119 to 120 atoms): 275 to 639 s each on 16 vCPUs (AMD EPYC, Intel Xeon).", "r²SCAN single points without a core hole and with each, in VASP, from a semilocal warm-up, 4 runs (119 to 120 atoms): 392 to 1,041 s each on 16 vCPUs (AMD EPYC, Intel Xeon).", "HSE06 single point without a core hole, in VASP, from a semilocal warm-up, 3 runs (119 to 120 atoms): 1,136 to 1,631 s each on 16 vCPUs (AMD EPYC, Intel Xeon).", "HSE06 single point with a core hole, in VASP, from a semilocal warm-up, 4 runs (119 to 120 atoms): 1,222 to 1,709 s each on 16 vCPUs (AMD EPYC, Intel Xeon).", "PBEsol single points without a core hole and with each, in VASP, from a semilocal warm-up, 3 runs (119 to 120 atoms): 191 to 590 s each on 16 vCPUs (AMD EPYC).", "PBEsol single point without a core hole, in VASP, from a semilocal warm-up (120 atoms): 118 s on 16 vCPUs (AMD EPYC)."]}